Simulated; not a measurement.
{"formula": "BaP3", "space_group": "P2_1/c", "property": "Seebeck coefficient against doping and temperature", "of": {"carriers": "holes"}, "method": {"name": "Boltzmann equation at a constant relaxation time, on r²SCAN's bands with spin–orbit coupling and without rVV10", "program": "The DFT code and BoltzTraP2 26.3.1", "known_error": "In our only tests with gaps over 1 eV in r²SCAN, on three oxides and TiCoSb, whose gaps reach 2.2 eV, it fell short of all 14 measured coefficients, typically by a third."}, "notes": ["BoltzTraP2 interpolated the bands from 478 k-points that symmetry leaves distinct, and misses further points near the edges by about 3 meV.", "Each mass is that of one parabolic band with as many holes and the same conductivity or Seebeck coefficient.", "The values without an axis are for grains of all orientations side by side. In so low a symmetry the axes are the conductivity's principal ones, which are found anew at each doping and temperature.", "While one sign of carrier conducts, the coefficient depends on how the relaxation time changes with energy, and not on its length. The second set of values has scattering in proportion to the density of states, which in doped crystals missed measurements by more, nearly always falling short, and sometimes had the wrong sign.", "The highest power factor is sought among the dopings of 10¹⁷ to 10²¹ per cm³ that give the coefficient the carriers' own sign, and leave the Fermi level within 0.5 eV of the gap.", "Doping only moves the Fermi level in the static crystal's bands, which is crude at 10²¹ per cm³. Phonon drag and polarons are left out, and whether the crystal can be so doped or so heated isn't calculated.", "The remaining notes are on the crystal's structure and ground state.", "A real form can lie above another if it is made at high pressure or temperature. DFT can also misrank two forms, as r²SCAN puts rutile above anatase, and hcp Co above bcc.", "The gap in r²SCAN+rVV10 is typically 20 to 30% too narrow, by our tests."], "structure": {"cell": {"a": 6.502, "b": 7.759, "c": 8.19, "beta": 104.81}, "sites": [["Ba", "4e", 0.1894, 0.1133, 0.3027], ["P", "4e", 0.1964, 0.7281, 0.5423], ["P", "4e", 0.3098, 0.5396, 0.1865], ["P", "4e", 0.4609, 0.6311, 0.4443]], "relaxed_in": "r²SCAN+rVV10", "starting_structure": "a calculated one from the Materials Project"}, "values": {"net_doping_per_cm3": [1e+18, 1e+19, 1e+20, 1e+21], "seebeck_coefficient_microvolt_per_K": {"300 K": [636, 440, 253, 96], "600 K": [727, 529, 332, 141], "900 K": [758, 562, 364, 165]}, "seebeck_coefficient_with_scattering_by_density_of_states_microvolt_per_K": {"300 K": [519, 324, 150, 58], "600 K": [655, 457, 266, 109], "900 K": [716, 520, 324, 143]}, "seebeck_coefficient_by_axis_microvolt_per_K": {"best conducting": {"300 K": [643, 446, 263, 108], "600 K": [738, 540, 343, 150], "900 K": [766, 569, 370, 171]}, "second": {"300 K": [637, 440, 250, 84], "600 K": [717, 518, 321, 129], "900 K": [748, 551, 353, 154]}, "third": {"300 K": [620, 423, 238, 93], "600 K": [721, 522, 326, 141], "900 K": [758, 564, 366, 172]}}, "conductivity_over_relaxation_time_1e18_per_ohm_m_s": {"300 K": [0.024, 0.24, 2.3, 19], "600 K": [0.018, 0.18, 1.8, 16], "900 K": [0.015, 0.15, 1.5, 13]}, "conductivity_over_relaxation_time_by_axis_1e18_per_ohm_m_s": {"best conducting": {"300 K": [0.031, 0.3, 2.9, 27], "600 K": [0.025, 0.25, 2.5, 23], "900 K": [0.021, 0.21, 2.1, 19]}, "second": {"300 K": [0.028, 0.28, 2.7, 21], "600 K": [0.021, 0.2, 2.0, 17], "900 K": [0.016, 0.16, 1.5, 13]}, "third": {"300 K": [0.013, 0.13, 1.2, 8.9], "600 K": [0.0092, 0.091, 0.89, 7.5], "900 K": [0.0073, 0.073, 0.72, 6.4]}}, "undoped_seebeck_coefficient_microvolt_per_K": {"900 K": -140}, "undoped_seebeck_coefficient_with_scattering_by_density_of_states_microvolt_per_K": {"900 K": -90}, "undoped_seebeck_coefficient_by_axis_microvolt_per_K": {"best conducting": {"900 K": -471}, "second": {"900 K": 231}, "third": {"900 K": -111}}, "undoped_conductivity_over_relaxation_time_1e18_per_ohm_m_s": {"900 K": 0.00086}, "undoped_conductivity_over_relaxation_time_by_axis_1e18_per_ohm_m_s": {"best conducting": {"900 K": 0.001}, "second": {"900 K": 0.00089}, "third": {"900 K": 0.00063}}, "undoped_carriers_of_each_sign_per_cm3": {"900 K": 2.5e+16}, "fermi_level_below_the_valence_band_top_eV": {"300 K": [-0.12, -0.06, 0.01, 0.1], "600 K": [-0.31, -0.19, -0.07, 0.08], "900 K": [-0.52, -0.34, -0.16, 0.04]}, "conductivity_mass_in_electron_masses": {"300 K": [1.2, 1.2, 1.2, 1.5], "600 K": [1.5, 1.5, 1.6, 1.8], "900 K": [1.9, 1.9, 1.9, 2.2]}, "seebeck_mass_in_electron_masses": {"300 K": [3.0, 3.1, 3.2, 3.4], "600 K": [3.1, 3.1, 3.0, 2.8], "900 K": [2.6, 2.6, 2.6, 2.4]}, "highest_power_factor_over_relaxation_time_1e10_W_per_m_K2_s": {"300 K": 21, "600 K": 33, "900 K": 37}, "doping_at_that_power_factor_per_cm3": {"300 K": 5e+20, "600 K": 6e+20, "900 K": 7e+20}, "seebeck_coefficient_at_that_power_factor_microvolt_per_K": {"300 K": 146, "600 K": 182, "900 K": 192}, "gap_of_these_bands_eV": 1.62}, "ground_state": {"method": "r²SCAN+rVV10", "program": "dft", "energy_above_hull_meV_per_atom": 12, "magnetic_order": "none"}, "notes_on_the_results": {"notes": ["The bands have a gap of 1.62 eV, against a gap of 1.62 eV without spin–orbit coupling.", "Within 0.3 eV of their top, the valence bands have maxima at the zone-boundary point k = (0.5, 0.5, 0) (one valley, shared by 2 bands), at a point near k = (0, 0.21, 0) (2 valleys, 0.03 eV lower), at the zone-boundary point k = (0.5, 0.5, −0.5) (one valley, 0.06 eV lower) and at the zone-boundary point k = (0.5, 0.5, −0.5) (one valley, 0.07 eV lower). Here k is in the reciprocal axes of the conventional cell. Valleys with a barrier of under 15 meV between them count as one.", "The undoped values hang on the gap, and the coefficient above all on the assumption that electrons and holes have the same relaxation time. At 900 K they hold only for a perfect crystal, since a real one's defects can outnumber so few carriers. At 300 and 600 K the gap is too wide for the sums to give them.", "The remaining notes are on the crystal's structure and ground state.", "The crystal lies 12 meV per atom above another structure of this formula, one from the Materials Project in space group C2/m."]}, "run_times": {"this_property": ["r²SCAN single point (16 atoms, 24 k-points): 15 s on 4 vCPUs (Intel Xeon).", "r²SCAN single point (16 atoms, 96 k-points): 8 s on 16 vCPUs (Intel Xeon).", "r²SCAN single point with band energies, 3 runs (16 atoms, 24 k-points): from 8 s (bands at 37 k-points) to 17 s (bands at 97 k-points) on 16 vCPUs (Intel Xeon), summing to 41 s.", "r²SCAN+SOC single point with band energies, 3 runs (16 atoms, 24 k-points): from 34 s (bands at 35 k-points) to 1.7 min (bands at 227 k-points) on 16 vCPUs (Intel Xeon), summing to 3.9 min.", "BoltzTraP2, band interpolation and Boltzmann transport (16 atoms, 15 bands, 478 irreducible k-points): 4 s on 4 vCPUs (AMD EPYC).", "BoltzTraP2, band interpolation and search for valleys (16 atoms, 15 bands, 478 irreducible k-points): 3 s on 4 vCPUs (AMD EPYC).", "Together these used 77 vCPU-minutes."]}}